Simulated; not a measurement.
{"formula": "Rb2CmNb2O7", "space_group": "Cmcm", "property": "band gap", "method": {"name": "HSE06, without phonons or spin–orbit coupling", "program": "dft", "known_error": "We have no test on such magnets, and in our tests on four magnetic dioxides of actinides HSE06 missed the measured gap by 0.3 eV on average."}, "notes": ["Whether the gap is direct is judged in the zone of the magnetic cell, which is twice as large as the crystal's primitive cell and folds its bands.", "HSE06 with spin–orbit coupling isn't set up here for magnets.", "The remaining notes are on the crystal's structure and ground state.", "Nearly all the compounds of Cm from which the hull is built are copies of like elements' compounds, so a missing competing phase is likelier than usual.", "Without a U, r²SCAN can turn an insulating oxide or halide with moments into a metal.", "r²SCAN can choose the wrong magnetic order in a metal."], "values": {"band_gap_eV": 0.44, "gap_type": "indirect", "least_direct_gap_eV": 0.7, "band_gap_with_spin_orbit_eV": null}, "structure": {"cell": {"a": 22.467, "b": 5.669, "c": 5.647}, "sites": [["Rb", "8g", 0.193, 0.226, 0.25], ["Cm", "4c", 0, 0.2461, 0.25], ["Nb", "8g", 0.0925, 0.75, 0.25], ["O", "4c", 0, 0.8276, 0.25], ["O", "8e", 0.0913, 0, 0], ["O", "8e", 0.4326, 0, 0], ["O", "8g", 0.174, 0.7092, 0.25]], "relaxed_in": "r²SCAN", "starting_structure": "a guess, made by putting other elements into another crystal's structure, with its cell estimated from like compounds, by learned potentials and a fit to DFT's volumes"}, "ground_state": {"method": "r²SCAN", "program": "dft", "energy_above_hull_meV_per_atom": 2, "band_gap_eV": 0.0, "band_gap_with_spin_orbit_eV": 0.0, "magnetic_order": "antiferromagnetic"}, "notes_on_the_results": {"notes": ["The remaining notes are on the crystal's structure and ground state.", "The ground state's Fermi level lies about 1.2 eV above a gap of about 2.4 eV, with 4 electrons between them for every 48 atoms."]}, "run_times": {"this_property": ["HSE06 single point with band energies, 5 runs (48 atoms, 12 k-points, spin-polarised): from 21 min (bands at 5 k-points) to 60 min (bands at 15 k-points) on 32 vCPUs (Intel Xeon), summing to 3.0 h.", "PBEsol+U single point, 2 runs (48 atoms, 4 k-points, spin-polarised): 79 s to 3.6 min each on 4 vCPUs (Intel Xeon).", "PBEsol+U single point (48 atoms, 4 k-points, spin-polarised): 3.3 min on 16 vCPUs (Intel Xeon).", "PBEsol+U search for the lowest filling of the orbitals (48 atoms, 4 k-points, spin-polarised, light settings): 3.7 min on 16 vCPUs (Intel Xeon).", "Together these used 100 vCPU-hours."]}}